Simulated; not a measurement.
{"formula": "Pr3Pd6Sb5", "space_group": "Pmmn", "property": "vacancy", "of": {"defect": "Sb vacancy", "site": ["Sb", "2a", 0.25, 0.25, 0.8402], "ends_as": "Pd on Sb's site, 4.0 Å from a vacancy of Pd", "charge": 0}, "method": {"name": "r²SCAN supercell, relaxed in a fixed cell", "program": "our DFT code", "known_error": "In 25 pure metals the vacancy's energy was 0.3 eV from the measured one on average and up to 1.1 eV off; no alloy or metallic compound was checked, and of magnetic compounds only two oxides, whose O vacancies were 0.3 and 0.9 eV too high."}, "notes": ["It is in a supercell of 84 atoms that repeats every 10.3 Å.", "The 4f electrons of Pr are held in the core, so their moments are left out, and their number can't change beside a vacancy.", "In the compound the chemical potential of Sb is at most its element's, and wherever it is lower, the vacancy costs less by as much.", "An element's sites are numbered in the order in which the structure lists them.", "The values leave out spin–orbit coupling.", "The remaining notes are on the crystal's structure and ground state.", "Pr is calculated as trivalent, with its 4f electrons held in the core, so their moment and levels are left out. Its PAW file is pslibrary's, regenerated with an added f projector that was set by agreement with VASP.", "The ground state's values with spin–orbit coupling are our DFT code's without it, plus the changes that VASP finds in r²SCAN, since our DFT code can't add it with our PAW files that hold 4f electrons in the core."], "structure": {"origin_choice": 2, "cell": {"a": 4.463, "b": 13.489, "c": 10.262}, "sites": [["Pr", "2a", 0.25, 0.25, 0.2434], ["Pr", "4e", 0.25, 0.5774, 0.2468], ["Pd", "2b", 0.25, 0.75, 0.0117], ["Pd", "2b", 0.25, 0.75, 0.4802], ["Pd", "4e", 0.25, 0.0867, 0.9943], ["Pd", "4e", 0.25, 0.5681, 0.6064], ["Sb", "2a", 0.25, 0.25, 0.8402], ["Sb", "4e", 0.25, 0.1225, 0.5207], ["Sb", "4e", 0.25, 0.586, 0.8614]], "relaxed_in": "r²SCAN", "starting_structure": "a calculated one from the Materials Project"}, "values": {"formation_energy_with_its_atom_put_in_its_element_eV": 1.93, "the_same_with_no_atom_moved_eV": 2.67, "element_as": "rhombohedral Sb (space group R-3m)", "change_of_net_moment_without_4f_moments_muB": 0.0}, "ground_state": {"method": "r²SCAN", "program": "our DFT code", "energy_above_hull_meV_per_atom": 0, "magnetic_order_without_4f_moments": "none"}, "notes_on_the_results": {"notes": ["Of the sites that DFT relaxed, the cheapest is Sb1.", "Relaxing moves the nearest atoms: 4 Pd by 0.29 Å inwards on average. One Pd atom moves into the empty site and leaves its own, so the defect is an antisite, 4.0 Å from a vacancy of Pd. The distances that shorten by 0.4 Å or more, to under 3.6 Å, are 2 Pd–Pr from 5.57 to 3.17 Å, 1 Pd–Pd from 4.81 to 2.92 Å, 1 Pd–Pd from 6.56 to 2.94 Å, 2 Pd–Pd from 5.79 to 2.94 Å and 1 Pd–Pd from 4.46 to 3.28 Å.", "A learned potential (PET-OMat) gave DFT its first guesses, and found no other low minimum by pushing the atoms around this vacancy. The potential also relaxed nearby atoms of other elements into the empty site. Only its lowest result was a further starting structure for DFT, with one Pd moved in from 4.0 Å away, though the nearest Pd lies at 2.7 Å. That led to the lowest form, in which that Pd ends 0.8 Å from the site. A form with the site still empty could persist behind a barrier, which wasn't calculated. Such a starting structure might lower another site too. Such a search can miss a still lower form. Also relaxed: Sb1 from its first guess, 0.54 eV higher (its largest move is Pd's 0.22 Å); Sb2, 0.70 eV higher (its largest move is Sb's 0.42 Å and its shortest new contact is Pd–Pd at 3.21 Å); Sb3, 0.76 eV higher (its largest move is Pd's 1.87 Å and its shortest new contact is Pd–Pd at 2.84 Å). Part of that comparison is only on the relaxation's coarser k-points."]}, "run_times": {"this_property": ["The learned potential PET-OMat, relaxations of a supercell with a vacancy (83 atoms, 3 defect positions): 1.7 min on 16 vCPUs (AMD EPYC).", "Our DFT code, r²SCAN relaxation in a fixed cell, 5 runs (83 atoms, 12 k-points): from 2.0 min (4 steps) to 5.7 min (13 steps) on 16 vCPUs, summing to 15 min.", "Our DFT code, r²SCAN single point, 15 runs: from 37 s (28 atoms, 216 k-points) to 5.5 min (83 atoms, 12 k-points, spin-polarised) on 16 vCPUs, summing to 35 min.", "Our DFT code, r²SCAN single point (28 atoms, 36 k-points): 34 s on 4 vCPUs (AMD EPYC).", "Our DFT code, r²SCAN relaxation in a fixed cell, 2 runs (12 k-points): 5.4 min (84 atoms, 4 steps) and 10 min (83 atoms, 5 steps) on 16 vCPUs (Intel Xeon).", "Our DFT code, r²SCAN single point, 3 runs (83 atoms): from 8.7 min (12 k-points, spin-polarised) to 17 min (72 k-points) on 16 vCPUs (Intel Xeon), summing to 34 min.", "Together these used 27 vCPU-hours.", "Its runs, timed or not, include those on the perfect crystal, but not any shared ones behind its element's energy.", "Besides those, the learned potential PET-OMat, relaxations with an atom of another element moved into the empty site: 10 min on 16 vCPUs (Intel Xeon), for 64 vacancies at once."]}}